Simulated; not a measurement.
{"formula": "Y2TeS2", "space_group": "Immm", "property": "refractive index and optical absorption", "method": {"name": "r²SCAN+rVV10 by independent particles, moved to HSE06's gap, without excitons, local fields, phonons or spin–orbit coupling", "program": "dft", "known_error": "In our tests on 54 crystals with direct gaps over 1.2 eV, it missed the refractive index measured below the gap by 3% on average, while Abbe numbers were about a quarter too high, and absorption near the edge was often only half the measured."}, "notes": ["If p, d or f levels of Te form a band edge, spin–orbit coupling mixes them, which can shrink the spread between polarisations.", "The onsets share the error of HSE06's gap. In our tests on 150 semiconductors to which it gave 1 to 4 eV, HSE06 missed the measured gap by 0.3 eV on average, and was up to about 1 eV too narrow in ionic ones.", "Coordinates of k are in the reciprocal axes of the conventional cell.", "The remaining notes are on the crystal's structure and ground state.", "The gap in r²SCAN+rVV10 is typically 20 to 30% too narrow, by our tests.", "With spin–orbit coupling a gap in r²SCAN+rVV10 is usually too narrow, so it needn't be nearer the real one than the gap without."], "structure": {"cell": {"a": 4.179, "b": 5.343, "c": 13.375}, "sites": [["Y", "4i", 0, 0, 0.1668], ["Te", "2b", 0, 0.5, 0.5], ["S", "4j", 0.5, 0, 0.2981]], "relaxed_in": "r²SCAN+rVV10", "starting_structure": "a calculated one from the Materials Project"}, "values": {"refractive_index_at_long_wavelengths": 2.48, "electronic_permittivity": 6.14, "refractive_index_at_589_nm": 2.71, "refractive_index_at_589_nm_by_polarisation": {"along a": 2.89, "along b": 2.5, "along c": 2.74}, "birefringence_at_long_wavelengths": 0.258, "birefringence_at_589_nm": 0.391, "abbe_number": 6.6, "onset_of_direct_absorption_at_1_per_μm_eV": 2.84, "onset_above_band_gap_eV": 0.27, "onset_of_direct_absorption_at_10_per_μm_eV": 2.96, "direct_absorption_at_589_nm_per_μm": 0, "efficiency_of_an_ideal_solar_cell_0.5_μm_thick_by_direct_absorption_percent": 5.7}, "ground_state": {"method": "r²SCAN+rVV10", "program": "dft", "energy_above_hull_meV_per_atom": 15, "magnetic_order": "none"}, "notes_on_the_results": {"notes": ["Every transition is moved up by 0.43 eV, which makes the least direct gap 2.84 eV, as in HSE06. The band gap in HSE06 is 2.57 eV, and without phonons nothing is absorbed between the two.", "The transition across r²SCAN+rVV10's least direct gap, at a point near k = (0.37, 0.04, 1), is allowed: its Kane energy 2|p|²/m is 1.11 eV, as a mean over polarisations (0.00 along a, 0.00 along b and 3.3 along c).", "Some polarisation reaches 1 per μm at 2.84 eV, and at 3.01 eV all of them do, a spread of 0.16 eV. By axis, it is first reached at 2.92 eV along a, 3.01 eV along b and 2.84 eV along c.", "Up to 10 eV, the mean ε₂, smoothed, has peaks of 6.3 at 3.3 eV, 8.4 at 4.6 eV and 7.3 at 7.3 eV.", "Sunlight (AM1.5G) offers 5.3 mA/cm² above the band gap of 2.57 eV, of which a film 500 nm thick on a mirror, with no reflection at its front, absorbs 2.7 by direct transitions. With only the radiative loss of a perfect absorber with that gap, a film's efficiency would be 5.7%.", "Spin–orbit coupling, which is left out, narrows the band gap by 0.11 eV, but hardly changes the least direct one."]}, "run_times": {"this_property": ["HSE06 single point with band energies (5 atoms, 72 k-points, bands at 5 k-points): 15 s on 16 vCPUs (AMD EPYC).", "r²SCAN+rVV10 single point with independent-particle optics, 2 runs (5 atoms, 128 k-points): 14 s (1 k-point for the optics, 21 empty bands) and 67 s (37 empty bands) on 4 vCPUs (AMD EPYC).", "Together these used 9.4 vCPU-minutes."]}}